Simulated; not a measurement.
{"formula": "MgTi5O10", "space_group": "P2_1/m", "property": "surface energy and work function", "of": {"face": "(0 0 1)", "termination": "2 O, with MgO at 0.37 Å beneath it as cut"}, "method": {"name": "r²SCAN on a slab", "program": "dft", "known_error": "In our r²SCAN tests on four faces of Fe and Ni, work functions were 0.25 to 1.0 eV too low, and Fe's mean surface energy matched measurement; other magnets' are untested."}, "notes": ["The surface stress is rough: in our test on one face of a metal, it went from 0.8 to 1.9 N/m with the mesh and the thickness.", "The moments are sizes, for each element's outermost atoms, however deep those lie. Each is within a sphere whose radius is about 0.4 of its atom's shortest bond, so a change in that bond at the face changes the value by that alone.", "The cut breaks 7.7 Ti–O (1.95 Å) and 3.8 Mg–O (2.09 Å) bonds per nm², for the two new faces together.", "The slab's atoms weren't shaken in DFT, so any distortion that orders the orbitals at the face may have been missed. In our tests with a U on six faces whose ions have a choice of orbitals, shaking lowered two surface energies, by 12 and 23%.", "The slab is bare and stoichiometric. A learned potential (PET-OMat) chose its cut and starting positions, from which r²SCAN relaxed it. A reconstruction may have been missed, and no other thickness was tried.", "The remaining notes are on the crystal's structure and ground state.", "Without a U, r²SCAN can turn an insulating oxide or halide with moments into a metal.", "r²SCAN can give a metal moments that are too large, or that the real one lacks, and can choose the wrong order."], "caution": "Some of these results are doubtful; see the notes after them.", "structure": {"cell": {"a": 5.221, "b": 9.99, "c": 7.477, "beta": 109.5}, "sites": [["Mg", "2e", 0.0399, 0.25, 0.1534], ["Ti", "2e", 0.5434, 0.25, 0.6545], ["Ti", "4f", 0.0465, 0.0622, 0.8208], ["Ti", "4f", 0.4546, 0.565, 0.6835], ["O", "2e", 0.4165, 0.25, 0.3697], ["O", "2e", 0.9089, 0.25, 0.8572], ["O", "4f", 0.1831, 0.6117, 0.7722], ["O", "4f", 0.2182, 0.067, 0.0953], ["O", "4f", 0.2858, 0.5687, 0.4056], ["O", "4f", 0.3222, 0.118, 0.7264]], "relaxed_in": "r²SCAN", "starting_structure": "a calculated one from the Materials Project", "slab": {"atoms": 64, "thickness_A": 14.1, "surface_cell": {"a": 5.22, "b": 9.99, "gamma": 90.0}}}, "values": {"surface_energy_J_per_m2": 0.86, "work_function_eV": 3.26, "tensile_surface_stress_averaged_over_directions_N_per_m": 1.6, "outer_atoms_move_out_from_slab_middle_A": {"O": -0.09}, "moment_within_spheres_of_topmost_atoms_μB": {"Ti": 0.21}, "their_moment_within_spheres_in_the_crystal_μB": {"Ti": 0.27}}, "ground_state": {"method": "r²SCAN", "program": "dft", "energy_above_hull_meV_per_atom": 0, "magnetic_order": "ferromagnetic", "kind_of_order_is_decided_in_this_method": false}, "notes_on_the_results": {"notes": ["The slab was started in the crystal's magnetic order, and no other was tried, but the spins of some Ti atoms near a face turned over.", "In r²SCAN+U (U = 1.4 eV on Ti) the crystal is a metal. Here it's relaxed and cut without the U, which our slabs keep only for closed shells, or for magnets with a clear gap. The slab's d or f electrons may still have settled in other orbitals than the crystal's, which isn't checked directly.", "Another cut of this face gives 0.93 J/m².", "The remaining notes are on the crystal's structure and ground state.", "The magnetic order is undecided, since the lowest states are too close to rank with confidence."]}, "run_times": {"this_property": ["The learned potential PET-OMat, first guess at the structure, which DFT may not use (32 atoms): 10 s on 4 vCPUs (Intel Xeon).", "The learned potential PET-OMat, screening and relaxations of candidate slabs, 3 runs (at most 96 atoms): from 60 s (1 face) to 7.2 min (12 faces) on 16 vCPUs (AMD EPYC), summing to 10 min.", "r²SCAN relaxation in a fixed cell, 4 runs (spin-polarised, cell with vacuum): from 1.9 min (64 atoms, 28 k-points, 6 steps) to 6.3 min (64 atoms, 35 k-points, 8 steps) on 16 vCPUs (AMD EPYC), summing to 13 min.", "r²SCAN single point, 7 runs (spin-polarised): from 97 s (32 atoms, 616 k-points) to 5.8 min (64 atoms, 88 k-points, cell with vacuum) on 16 vCPUs (AMD EPYC), summing to 20 min.", "Together these used 11 vCPU-hours.", "These runs were for 4 cuts of its faces together."]}}